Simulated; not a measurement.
{"formula": "La3Pd2Al7", "space_group": "R-3m", "property": "orbital make-up of the electronic states", "method": {"name": "r²SCAN, with Löwdin's projections of the states", "program": "our DFT code", "known_error": "In our tests on 61 crystals, our DFT code and VASP agreed within 0.05 eV on a centre and 1 point on a share nine times in ten, but another choice of orbitals often changes a share by 10 to 60% of itself, and typically moves a centre by 0.1 eV, or by 0.3 for an early metal's d and 0.7 for a metal's p."}, "notes": ["Our DFT code projects the states on free atoms' orbitals, made orthogonal by Löwdin's method, and our own script averages over energy, so counts and shares are approximate.", "A shell's centre is the mean energy of the middle 80% of its filled states, over all its element's atoms, and its marks are the means around their 10% and 90% points. Its count includes its share of the bonds, so a formally empty shell has one too.", "Energies are from the Fermi level, and states are counted down to −12 eV, or −17 for La 5d and Al 3p. A shell may have gaps between its marks, so its centre is a mean and needn't be a level. Weight in a distant band can pull a mark far out, and the centre too.", "Densities of states are of both spins, and are converged to about 5%, except beside narrow peaks and in dips. Those at the Fermi level are averaged over about 0.1 eV, so beside a steep edge they take in its tail.", "The rest of the states lies in shells that aren't named, such as most elements' outer s, or in no orbital, as between the atoms. Most metals' empty p shells aren't projected on, so their neighbours' counts and shares take in part of that weight.", "The d shell of La is wide enough to take in part of the neighbours' states, so its weight in the filled states and at the Fermi level can be too high.", "The f shell of La is empty in the free atom, so its count is mixed in from other states, and its weight in the filled states and at the Fermi level depends much on the projection."], "values": {"filled_shells": {"La 5d": {"electrons_per_atom": 2.3, "centre_eV": -2.01, "lower_mark_eV": -5.7, "upper_mark_eV": -0.3}, "La 4f": {"electrons_per_atom": 0.2, "centre_eV": -1.44, "lower_mark_eV": -4.3, "upper_mark_eV": -0.2}, "Pd 4d": {"electrons_per_atom": 9.3, "centre_eV": -3.58, "lower_mark_eV": -4.9, "upper_mark_eV": -2.0}, "Al 3p": {"electrons_per_atom": 2.1, "centre_eV": -2.84, "lower_mark_eV": -6.9, "upper_mark_eV": -0.6}}, "states_at_the_fermi_level_per_eV_per_atom": 0.44, "mean_states_per_eV_per_atom_in_ranges_from_the_fermi_level": {"−1.5 to 0 eV": 0.62, "−0.3 to 0 eV": 0.49, "0 to 0.3 eV": 0.45, "0 to 1.5 eV": 0.43}, "shares_at_the_fermi_level_percent": {"Al 3p": 40, "La 5d": 39, "Pd 4d": 6, "La 4f": 4, "the rest": 11}, "states_at_the_fermi_level_per_eV_per_atom_of_its_element": {"La 5d": 0.68, "La 4f": 0.073, "Pd 4d": 0.16, "Al 3p": 0.3}}, "structure": {"cell": {"a": 5.641, "c": 26.725}, "sites": [["La", "3a", 0, 0, 0], ["La", "6c", 0, 0, 0.1453], ["Pd", "6c", 0, 0, 0.3365], ["Al", "3b", 0, 0, 0.5], ["Al", "18h", 0.1633, 0.8367, 0.2561]], "relaxed_in": "r²SCAN", "starting_structure": "a calculated one from the Alexandria database"}, "ground_state": {"method": "r²SCAN", "program": "our DFT code", "energy_above_hull_meV_per_atom": 0, "magnetic_order": "none"}, "notes_on_the_results": {"notes": ["Within 1.5 eV of the Fermi level the density of states, per eV and atom and averaged over about 0.1 eV, is highest (0.88) at −1.20 eV. It stays above half of that from −1.68 to −0.03 eV, which reaches beyond those 1.5 eV. Within 1.5 eV of the Fermi level it is lowest (0.24) at +0.90 eV."]}, "run_times": {"this_property": ["Our DFT code, r²SCAN single point with density of states (12 atoms, 8×8×8 k-mesh, 14×14×14 k-mesh for the density of states): 36 s on 16 vCPUs (AMD EPYC)."]}}